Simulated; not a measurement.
{"property": "hyperfine couplings of a paramagnetic defect, as ESR and ENDOR would see them", "host": "bixbyite In₂O₃", "formula": "In2O3", "defect": "N on a site of O next to Ti on a site of In", "symbol": "N_O–Ti_In", "charge": 1, "spin_S": "1/2", "lies_on": "site 2 of In's 2 kinds (6 O at a mean 2.19 Å in the crystal)", "method": "Every coupling is calculated by DFT, and not measured, in the plane-wave PAW program VASP 6.6.1 (a patched build), with the tensors as in Szász, Hornos, Marsman and Gali (Phys. Rev. B 88, 075202). Each is under its method's name: the screened hybrid HSE06; DD-PBE0, an unscreened hybrid with a share of 1/ε∞ = 0.232 of exact exchange (with ε∞ from r²SCAN in our DFT code); the meta-GGA r²SCAN; or the GGA PBEsol. With less exact exchange a trapped carrier tends to spread further. The cell has 160 sites, on r²SCAN's lattice from our DFT code, with the Γ point alone, a cutoff of 400 eV and the PAW files In_d, N, O and Ti_sv. The starting structure and the spin came from an earlier search over sites, shapes and spins, in r²SCAN and HSE06 in our DFT code. HSE06 relaxed it at that spin, aiming at forces under 0.05 eV/Å. Each method was then made self-consistent at that one structure and spin, from HSE06's orbitals. The contact term includes VASP's perturbative term for the core's polarisation at N, O and Ti, which VASP finds with a GGA's potential in every method. It leaves out the frozen core's polarisation at In. The calculation is scalar-relativistic, with no spin–orbit coupling, and so has no g shift and no orbital term. It has no vibrations either. Nuclear spins, moments and abundances are from EasySpin's table, after Stone (IAEA INDC(NDS)-0658 and 0650).", "lab_check": "For transition-metal guests' own nuclei, the method missed its check against 28 measured couplings: HSE06's median error in a coupling's size was 39%, with 8 within 30%. DD-PBE0's was 39%, r²SCAN's 51% and PBEsol's 48%. Even the 16 d³ and d⁵ ions of V to Fe, which have little orbital moment, were all too small in size in HSE06, by 30 to 57%. The 5 d⁷ and d⁸ ions of Co, Ni and Cu, whose orbital term is left out, were all too large, by 15 to 216%. For nuclei other than transition-metal guests' own, the method passed its check against 73 measured couplings of 45 centres: HSE06's median error in a coupling's size was 7%, with 65 within 30%. DD-PBE0's was 7%, r²SCAN's 10% and PBEsol's 19%. HSE06's median error in 16 measured quadrupole couplings' sizes was 8%, and 58 of 71 centres had the point group of their source's model. Signs weren't checked, and many of the measured values were read from abstracts or from others' tables. Another 8 measured centres have no finished calculation.", "known_error": "In tests in HSE06 on a few centres, the largest coupling of the atom with the most spin changed by up to 7% in a cell twice as large (5 centres, in SiC, AlN, Si₃N₄ and HfO₂), by up to 3% with a higher cutoff and finer grids (9 centres), and by under 1% when relaxed further (10). In the first two of those tests, weaker couplings changed by up to 11% and 6%. All of those were at the Γ point. For five more centres in smaller cells of InGaZnO₄, In₂O₃ and ZnO, three of them at a mean-value point, the higher cutoff and finer grids changed none by over 4%. In narrower gaps the spin reaches further, and the errors are larger: for Se⁺ in Si, in PBEsol, 512 sites on a mesh changed the nearest Si's coupling by about 20%, and a weaker one by over a factor of two. Each PAW file was tested on a few small radicals or free ions, against all-electron X2C in PySCF in the same functional, with the coupling's operator by our own code. Each isotope below has VASP's error in a for the worst test with s-like spin, and for the worst with pure p or d spin, whose a comes from polarisation alone, where there was such a test. Those errors are percentages of the all-electron HSE06 value, and a positive one lies on the side away from zero. With p or d spin, much of r²SCAN's and PBEsol's difference from HSE06 in a is this error in the core's treatment, so b and the atoms' spins compare the functionals more fairly. The field gradients weren't tested in that way. Quadrupole couplings of B, Zn, Ga, Ge and In may be somewhat off. Searching 61 defects again, with three times the random moves, found a lower state at 7 of their 183 stable charges (4%).", "definitions": "Couplings are for H = S·A·I, with the state's whole spin S, and include the sign of the isotope's magnetic moment. The isotropic part a is the contact term. The axial part b is half of the dipolar principal value of largest size, so an axial tensor has a + 2b along its axis and a − b across it. At g = 2, 28.0 MHz splits a line by 1 mT. Vzz is the electric field gradient's principal value of largest size, and η is |Vxx − Vyy|/|Vzz|. In the methods other than HSE06, b and Vzz are from the principal values whose axes lie nearest to HSE06's. An atom's spin is the net spin, in electrons, of all the space that is nearer to it than to any other atom, so a vacancy's is shared among its neighbours. The parts by angular momentum are those within its PAW sphere, which misses much of a diffuse orbital and can take in some of a neighbour's. Places are in Å from the defect's middle. They and the axes are in the Cartesian frame of the primitive cell below. A small v is a vacancy.", "notes": ["In the search this charge was never the lowest, at any Fermi level in the gap, so it would be seen only out of equilibrium, as after light or irradiation."], "structure_in_HSE06": {"in_words": "One N lies 0.33 Å from a 4-fold site of O, with 1 Ti at 2.02 Å, 3 In at 2.21 to 2.50 Å and 2 O at 2.58 to 2.68 Å. One Ti lies on a 6-fold site of In, with 5 O at 1.90 to 2.19 Å and 1 N at 2.02 Å. Those two atoms are 2.02 Å apart.", "atoms_as_element_x_y_z_spin": ["N -0.74 0.31 -0.61 0.82", "Ti 0.74 -0.31 0.61 -0.03", "O -0.30 -1.67 1.44 0.02", "O 1.76 -1.67 -0.29 0.00", "O 2.15 0.42 1.79 0.00", "O 1.75 0.94 -0.80 0.09", "O -0.43 0.94 1.98 0.01", "In -1.81 -0.59 -2.32 -0.01", "In -1.79 1.96 0.56 0.00", "In 0.40 2.03 -2.02 0.01", "O -2.81 -1.68 -0.77 0.03", "O -0.39 0.66 -3.50 0.02", "O -0.39 3.29 -0.44 0.01"]}, "spin_on_all_atoms_by_element": {"HSE06": {"In": 0.0, "N": 0.82, "O": 0.21, "Ti": -0.03}, "DD-PBE0": {"In": 0.0, "N": 0.82, "O": 0.21, "Ti": -0.03}, "r²SCAN": {"In": 0.0, "N": 0.79, "O": 0.24, "Ti": -0.03}, "PBEsol": {"In": 0.01, "N": 0.7, "O": 0.31, "Ti": -0.02}}, "isotopes": {"¹⁴N": {"I": "1", "γ/2π_MHz/T": 3.078, "Q_barn": 0.02044, "natural_abundance_percent": 99.632, "tests_on_radicals": {"with s-like spin": {"all_electron_a_in_HSE06_MHz": 127, "VASP's_error_percent": {"HSE06": 2, "r²SCAN": 13, "PBEsol": 5}}, "with pure p spin": {"all_electron_a_in_HSE06_MHz": 26.2, "VASP's_error_percent": {"HSE06": 6, "r²SCAN": 67, "PBEsol": 22}}, "VASP's_error_in_b_in_HSE06_percent": 3}}, "⁴⁷Ti": {"I": "5/2", "γ/2π_MHz/T": -2.404, "Q_barn": 0.302, "natural_abundance_percent": 7.44, "tests_on_radicals": {"with pure d spin": {"all_electron_a_in_HSE06_MHz": 54.8, "VASP's_error_percent": {"HSE06": 21, "r²SCAN": -7}}, "with s-like spin": {"all_electron_a_in_HSE06_MHz": -40.1, "VASP's_error_percent": {"HSE06": -18, "r²SCAN": 28, "PBEsol": -20}}, "VASP's_error_in_b_in_HSE06_percent": 6}}, "¹¹⁵In": {"I": "9/2", "γ/2π_MHz/T": 9.386, "Q_barn": 0.77, "natural_abundance_percent": 95.71, "tests_on_radicals": {"with s-like spin": {"all_electron_a_in_HSE06_MHz": 3007, "VASP's_error_percent": {"HSE06": -3, "r²SCAN": 0, "PBEsol": 1}}, "with pure p spin": {"all_electron_a_in_HSE06_MHz": -489, "VASP's_error_percent": {"HSE06": -3, "r²SCAN": 2, "PBEsol": -2}}, "VASP's_error_in_b_in_HSE06_percent": 0}}, "¹⁷O": {"I": "5/2", "γ/2π_MHz/T": -5.774, "Q_barn": -0.0256, "natural_abundance_percent": 0.038, "tests_on_radicals": {"with s-like spin": {"all_electron_a_in_HSE06_MHz": -275, "VASP's_error_percent": {"HSE06": 3, "r²SCAN": 15, "PBEsol": 6}}, "with pure p spin": {"all_electron_a_in_HSE06_MHz": -58.8, "VASP's_error_percent": {"HSE06": 5, "r²SCAN": 69, "PBEsol": 19}}, "VASP's_error_in_b_in_HSE06_percent": 2}}}, "about_the_shells": "No symmetry was imposed on the runs. The approximate point group has those of the crystal's operations that keep the nearby atoms within 0.07 Å (0.2 Å in a flexible network, if its bonds match), and the main spins and their couplings within 15%, in HSE06 or on a mesh if one was run. Spins and tensors are averaged over it, since the supercell and its k-point often have less symmetry than the defect. Where they split like nuclei by more than that, the group found is too low. A shell is the nuclei of one element that lie about as far from the defect's middle and whose principal values match within about 5% of the largest, by symmetry or by chance. Its values are their mean, and its place, neighbours and axis are those of one of them. Only the defect's own atoms, those with the most spin and the most strongly coupled are given, and none that lies nearly as close to the defect's image in the next cell. The values are for one frozen structure, whose spin can be gathered on fewer atoms than ESR finds. A real centre that hops or tunnels between like distortions shows their average, and one on another of the host's sites may differ.", "approximate_point_group": "C1", "shells": [{"nucleus": "¹⁴N", "count": 1, "role": "the defect's own and the one with the most spin in HSE06", "place_Å": "-0.74 0.31 -0.61", "neighbours": "1 Ti at 2.02 Å and 3 In at 2.21 to 2.50 Å", "spin_on_each_atom": {"HSE06": 0.822, "DD-PBE0": 0.818, "r²SCAN": 0.793, "PBEsol": 0.705}, "spin_in_its_sphere_in_HSE06": {"s": 0.019, "p": 0.526}, "isotropic_a_MHz": {"HSE06": 23.0, "DD-PBE0": 22.3, "r²SCAN": 47.2, "PBEsol": 18.1}, "core's_part_of_a_in_HSE06_MHz": -38.3, "axial_b_MHz": {"HSE06": 36.0, "DD-PBE0": 35.9, "r²SCAN": 35.6, "PBEsol": 30.7}, "principal_values_in_HSE06_MHz": [95.0, -13.0, -12.9], "axis_of_b_in_HSE06": "0.70 0.50 -0.51", "quadrupole_coupling_eQVzz/h_MHz": {"HSE06": 4.97, "DD-PBE0": 4.96, "r²SCAN": 4.75, "PBEsol": 4.23}, "η_in_HSE06": 0.07}, {"nucleus": "⁴⁷Ti", "count": 1, "role": "the defect's own", "place_Å": "0.74 -0.31 0.61", "from_the_nearest_atom_with_the_most_spin_Å": 2.02, "neighbours": "5 O at 1.90 to 2.19 Å and 1 N at 2.02 Å", "spin_on_each_atom": {"HSE06": -0.029, "DD-PBE0": -0.028, "r²SCAN": -0.029, "PBEsol": -0.02}, "spin_in_its_sphere_in_HSE06": {"s": -0.002, "p": -0.003, "d": -0.029}, "isotropic_a_MHz": {"HSE06": 5.21, "DD-PBE0": 5.16, "r²SCAN": 7.5, "PBEsol": 3.41}, "core's_part_of_a_in_HSE06_MHz": -1.82, "axial_b_MHz": {"HSE06": 0.13, "DD-PBE0": 0.13, "r²SCAN": 0.14, "PBEsol": 0.17}, "principal_values_in_HSE06_MHz": [5.47, 5.16, 5.01], "axis_of_b_in_HSE06": "0.48 0.41 0.78", "quadrupole_coupling_eQVzz/h_MHz": {"HSE06": -23.6, "DD-PBE0": -23.6, "r²SCAN": -23.2, "PBEsol": -22.9}, "η_in_HSE06": 0.13}, {"nucleus": "¹¹⁵In", "count": 1, "place_Å": "0.40 2.03 -2.02", "from_the_nearest_atom_with_the_most_spin_Å": 2.5, "neighbours": "5 O at 2.09 to 2.20 Å and 1 N at 2.50 Å", "spin_on_each_atom": {"HSE06": 0.009, "DD-PBE0": 0.009, "r²SCAN": 0.007, "PBEsol": 0.01}, "spin_in_its_sphere_in_HSE06": {"s": -0.007, "d": 0.01}, "isotropic_a_MHz": {"HSE06": -203, "DD-PBE0": -200, "r²SCAN": -221, "PBEsol": -151}, "axial_b_MHz": {"HSE06": 10.9, "DD-PBE0": 10.9, "r²SCAN": 9.67, "PBEsol": 9.11}, "principal_values_in_HSE06_MHz": [-215, -212, -181], "axis_of_b_in_HSE06": "0.69 0.56 -0.46", "quadrupole_coupling_eQVzz/h_MHz": {"HSE06": -105, "DD-PBE0": -105, "r²SCAN": -98.9, "PBEsol": -98.2}, "η_in_HSE06": 0.63}, {"nucleus": "¹¹⁵In", "count": 1, "place_Å": "-1.81 -0.59 -2.32", "from_the_nearest_atom_with_the_most_spin_Å": 2.21, "neighbours": "5 O at 2.14 to 2.22 Å and 1 N at 2.21 Å", "spin_on_each_atom": {"HSE06": -0.006, "DD-PBE0": -0.005, "r²SCAN": -0.006, "PBEsol": -0.005}, "spin_in_its_sphere_in_HSE06": {"s": -0.006, "p": -0.005, "d": 0.001}, "isotropic_a_MHz": {"HSE06": -152, "DD-PBE0": -149, "r²SCAN": -153, "PBEsol": -148}, "axial_b_MHz": {"HSE06": -1.47, "DD-PBE0": -1.41, "r²SCAN": -1.81, "PBEsol": -0.8}, "principal_values_in_HSE06_MHz": [-155, -151, -150], "axis_of_b_in_HSE06": "0.71 0.35 0.61", "quadrupole_coupling_eQVzz/h_MHz": {"HSE06": 117, "DD-PBE0": 117, "r²SCAN": 112, "PBEsol": 114}, "η_in_HSE06": 0.72}, {"nucleus": "¹¹⁵In", "count": 1, "place_Å": "-1.79 1.96 0.56", "from_the_nearest_atom_with_the_most_spin_Å": 2.28, "neighbours": "5 O at 2.18 to 2.21 Å and 1 N at 2.28 Å", "spin_on_each_atom": {"HSE06": -0.002, "DD-PBE0": -0.002, "r²SCAN": -0.003, "PBEsol": -0.001}, "spin_in_its_sphere_in_HSE06": {"s": -0.005, "p": -0.003, "d": 0.002}, "isotropic_a_MHz": {"HSE06": -122, "DD-PBE0": -120, "r²SCAN": -126, "PBEsol": -125}, "axial_b_MHz": {"HSE06": 2.07, "DD-PBE0": 2.06, "r²SCAN": 1.72, "PBEsol": 1.84}, "principal_values_in_HSE06_MHz": [-125, -122, -118], "axis_of_b_in_HSE06": "0.28 0.95 0.14", "quadrupole_coupling_eQVzz/h_MHz": {"HSE06": 168, "DD-PBE0": 168, "r²SCAN": 157, "PBEsol": 160}, "η_in_HSE06": 0.16}, {"nucleus": "¹⁷O", "count": 1, "place_Å": "1.75 0.94 -0.80", "from_the_nearest_atom_with_the_most_spin_Å": 2.58, "neighbours": "3 In at 2.12 to 2.25 Å and 1 Ti at 2.14 Å", "spin_on_each_atom": {"HSE06": 0.093, "DD-PBE0": 0.094, "r²SCAN": 0.099, "PBEsol": 0.117}, "spin_in_its_sphere_in_HSE06": {"s": 0.005, "p": 0.083}, "isotropic_a_MHz": {"HSE06": -32.6, "DD-PBE0": -32.0, "r²SCAN": -34.8, "PBEsol": -25.0}, "core's_part_of_a_in_HSE06_MHz": 13.6, "axial_b_MHz": {"HSE06": -15.9, "DD-PBE0": -16.0, "r²SCAN": -16.8, "PBEsol": -18.7}, "principal_values_in_HSE06_MHz": [-64.5, -16.7, -16.6], "axis_of_b_in_HSE06": "0.99 0.04 0.14", "quadrupole_coupling_eQVzz/h_MHz": {"HSE06": -2.07, "DD-PBE0": -2.07, "r²SCAN": -2.02, "PBEsol": -2.39}, "η_in_HSE06": 0.12}, {"nucleus": "¹⁷O", "count": 1, "place_Å": "-2.81 -1.68 -0.77", "from_the_nearest_atom_with_the_most_spin_Å": 2.87, "neighbours": "4 In at 2.14 to 2.23 Å", "spin_on_each_atom": {"HSE06": 0.027, "DD-PBE0": 0.028, "r²SCAN": 0.033, "PBEsol": 0.042}, "spin_in_its_sphere_in_HSE06": {"s": 0.001, "p": 0.024}, "isotropic_a_MHz": {"HSE06": -7.38, "DD-PBE0": -7.22, "r²SCAN": -8.48, "PBEsol": -4.59}, "core's_part_of_a_in_HSE06_MHz": 4.01, "axial_b_MHz": {"HSE06": -5.04, "DD-PBE0": -5.1, "r²SCAN": -5.98, "PBEsol": -7.07}, "principal_values_in_HSE06_MHz": [-17.5, -2.48, -2.21], "axis_of_b_in_HSE06": "0.65 0.75 0.06", "quadrupole_coupling_eQVzz/h_MHz": {"HSE06": 1.28, "DD-PBE0": 1.27, "r²SCAN": 1.16, "PBEsol": 1.0}, "η_in_HSE06": 0.32}, {"nucleus": "¹¹⁵In", "count": 1, "place_Å": "3.22 -0.55 -1.62", "from_the_nearest_atom_with_the_most_spin_Å": 4.18, "neighbours": "6 O at 2.11 to 2.27 Å", "spin_on_each_atom": {"HSE06": 0.0, "DD-PBE0": 0.0, "r²SCAN": 0.0, "PBEsol": 0.001}, "spin_in_its_sphere_in_HSE06": {"s": -0.001, "d": 0.001}, "isotropic_a_MHz": {"HSE06": -14.9, "DD-PBE0": -14.4, "r²SCAN": -16.0, "PBEsol": -14.2}, "axial_b_MHz": {"HSE06": 0.94, "DD-PBE0": 0.98, "r²SCAN": 1.0, "PBEsol": 1.3}, "principal_values_in_HSE06_MHz": [-16.0, -15.7, -13.0], "axis_of_b_in_HSE06": "0.68 -0.61 -0.40", "quadrupole_coupling_eQVzz/h_MHz": {"HSE06": 139, "DD-PBE0": 139, "r²SCAN": 133, "PBEsol": 135}, "η_in_HSE06": 0.87}], "agreement_between_methods": {"about": "Each is against HSE06. The overlap is 1 − Σ|s − s′|/Σ(|s| + |s′|) over all atoms, and is 1 where their spins are the same. The counts and the mean are over the shells above that have a principal value of 5 MHz or more in HSE06, and the mean is of the changes' sizes, in the principal value whose axis lies nearest to that of HSE06's largest. DD-PBE0 has nearly HSE06's share of exact exchange in this host, so their agreement is little test.", "DD-PBE0": {"overlap_of_the_atoms'_spins": 1.0, "shells_with_the_same_sign_of_a": "8 of 8", "same_strongest_shell": true, "mean_change_in_the_largest_principal_value_percent": 1}, "r²SCAN": {"overlap_of_the_atoms'_spins": 0.97, "shells_with_the_same_sign_of_a": "8 of 8", "same_strongest_shell": true, "mean_change_in_the_largest_principal_value_percent": 14}, "PBEsol": {"overlap_of_the_atoms'_spins": 0.89, "shells_with_the_same_sign_of_a": "8 of 8", "same_strongest_shell": true, "mean_change_in_the_largest_principal_value_percent": 11}}, "host_crystal": {"space_group": "Ia-3", "primitive_cell_Å": ["5.0785 5.0785 5.0785", "5.0785 -5.0785 -5.0785", "-5.0785 5.0785 -5.0785"], "supercell_matrix": [[-1, 1, 0], [-1, -1, -2], [-1, -2, -1]], "nearest_image_Å": 14.4}, "run_times": ["a rough start in PBEsol or PBEsol+U, an HSE06 relaxation, and the couplings in HSE06 and then in the three other methods, in VASP (160 atoms): 5,316 s on 32 vCPUs (AMD EPYC)."]}